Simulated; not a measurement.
{"property": "core-level binding energies and their shifts (XPS)", "surface": "amorphous Ta₂O₅ with 4.7 OH per nm²", "species": "What this step leaves on the surface.", "step": "Later ligand exchange, on amorphous Ta₂O₅ with 4.7 OH per nm²: first Ta(NtBu)(NEt₂)₃ binds at O–H and loses NEt₂ as HNEt₂; and in this step the grafted group loses NEt₂ as HNEt₂ to another O–H", "equation": "O–H* + O–Ta(NtBu)(NEt₂)₂* → (O)₂Ta(NtBu)(NEt₂)* + HNEt₂", "notation": "A star marks what is bound to the surface. The atoms before a grafted atom count the surface's hydrogens that its ligands have taken, and it may be bonded to more. NtBu is tert-butylimido and NEt₂ is diethylamido.", "molecules": ["Ta(NtBu)(NEt₂)₃, (tert-butylimido)tris(diethylamido)tantalum (TBTDET)", "HNEt₂, diethylamine"], "structure_from": "r²SCAN+rVV10 in our DFT code relaxed it, after a search with a learned potential. Nothing here shows that the step occurs, and the product may have lower forms.", "series": ["Core levels after a step on several surfaces: first Ta(NtBu)(NEt₂)₃ binds at X–H and loses NEt₂ as HNEt₂; and in this step the grafted group loses NEt₂ as HNEt₂ to another X–H, changing the surface", "Core levels after a step on amorphous Ta₂O₅ with 4.7 OH per nm²: Ta(NtBu)(NEt₂)₃ loses one NEt₂ after another, the first as it arrives from the gas, changing the number of ligands already lost"], "slab": "The slab was cut from a glass that the learned potential PET-MAD-S 1.6 quenched from the melt, and that r²SCAN+rVV10 relaxed to zero stress. Its lower part is held, and carries three split water molecules. That potential placed the water, and annealed the slab, and r²SCAN+rVV10 then chose among several forms. Here its cell has 66 O, 25 Ta, 29 H, 8 C and 2 N in all, on 1.27 nm², which makes 0.79 of the added species per nm². This is one patch of 1.3 nm² of one glass, whose sites differ from each other and from other patches'. The clean face is metastable, as a rearranged form of a slab of 102 atoms lies about 1.0 eV lower in r²SCAN+rVV10.", "definition": "A binding energy is the energy that takes one electron out of that atom's core shell, with the other electrons relaxed and the nuclei held, as in the main line of an X-ray photoelectron spectrum (XPS). It counts from the clean face's vacuum level, with the substrate's own lines held where they are on the clean face, as spectra are aligned in practice. A measured spectrum counts from the sample's Fermi level, and so lies several eV lower, so it's the distances between the lines here, the substrate's included, that compare with one. A shift is this line less the other, so that a positive one is a higher binding energy. Its initial-state part is the change in the depth of the shell's Kohn–Sham level without a hole, and its final-state part is the rest, which is negative where the hole is better screened. Satellites, multiplets and vibrations are left out.", "method": "Plane-wave PAW DFT in VASP 6.6.1, in r²SCAN, HSE06 and PBEsol, all on that one structure, with a cutoff of 450 eV, real-space projectors, Gaussian smearing of 0.05 eV, the Γ point, and the Coulomb kernel cut off across the vacuum. The PAW files are O, Ta_pv, H, C and N_GW. Each energy is the difference of two self-consistent total energies, with and without the hole (ΔSCF). The hole is spherical and has no spin, and the rest of the core is frozen. The runs have no spin. The electron leaves the slab. Our own classical correction turns the thin slab, with a hole in every cell, into a thick solid with one hole. It treats the hole as a charge in a layered dielectric (after Komsa and Pasquarello, Phys. Rev. Lett. 110, 095505, 2013), whose permittivity is the slab's own answer to a field in r²SCAN. With a hole the bands' fillings are held, with few or no empty bands, so VASP's warnings of too few bands and of their order are expected. The energy is minimised until a step gains under 3 meV, or for at most 16 steps (twice, if those still gain over 30), in PBEsol from the ground state's orbitals, and then in each other functional from the last one's. That aims at the state which grows out of the ground state, though where the hole pulls an empty level down, electrons can drift into it. Charges are Bader's, from critic2, and count the hole's own. They're only a rough guide to a shift, since a hole makes its atom's basin swell, and the border between two atoms of one element moves easily. So a species' gain of Bader electrons overstates what the hole draws from the slab, most of all where its atom is bonded to the surface. A bond here is a distance within about 0.4 Å of the sum of two covalent radii.", "scale": "The calculation gives only differences, so each functional is made to match one measured line of each element, which no shift depends on: Ta 4f7/2 at 21.6 eV from the Fermi level in tantalum (as given by the X-Ray Data Booklet), with HSE06 made to match r²SCAN on TaCl5 gas instead; N 1s at 405.52 eV in NH3 gas (as given by Jana and Herbert, 2023); C 1s at 290.84 eV in CH4 gas (as given by Wang and Chong, 2025); O 1s at 539.9 eV in H2O gas (as given by Ozaki et al., 2016). ", "known_errors": "Our lab check was on OH, water and small molecules on oxides, half of them on TiO₂. r²SCAN missed 14 measured shifts between two lines of one element in one sample by 0.30 eV on average, or 11% of their mean size (HSE06 by 0.31 eV and PBEsol by 0.29 eV), and by 1.1 at most, and had the right sign in 14 of the 14 of 0.2 eV or more. It missed 4 distances between lines of unlike elements by 0.34 eV on average, or 0.16% (HSE06 by 0.26 eV and PBEsol by 0.53 eV), and by 0.5 at most. That met our own marks. It had no case like this one, with such a species on this sort of substrate, so these values' errors may be larger. A transition metal's own line in a compound is less sure: r²SCAN missed 6 measured shifts of Ti, Cr, Fe and Co between gases by 0.45 eV on average, or 18% (HSE06 by 0.30 eV). The scale of Ta is set in a metallic crystal, and carries over to other materials less well. On such scales r²SCAN's binding energies of gases were off from measurements by -0.1 to +0.1 eV for Sn, -1.2 to -0.3 eV for Ti, -1.1 to -0.3 eV for Cr, +0.3 to +0.4 eV for Fe and +0.2 to +0.9 eV for Co (at most 0.3%), and no other element was tested. A distance between such a line and another element's has that error too, and shifts between like compounds should be surer. On the molecules by which we chose the PAW files, r²SCAN's shifts differed on average from those of all-electron PySCF, whose whole core relaxes, by 0.19 eV for Ta (6%; 3 molecules; 0.07 eV in the final-state part alone), 0.04 eV for N (1%; 8 molecules; 0.02 eV in the final-state part alone), 0.05 eV for C (1%; 10 molecules; 0.03 eV in the final-state part alone) and 0.03 eV for O (2%; 8 molecules; 0.05 eV in the final-state part alone). In tests on a few insulators and semiconductors, a line moved by 0.03 eV on average and 0.16 at most with the holes twice as far apart, at the same coverage (21 holes, in PBEsol); by 0.03 eV on average and 0.10 at most with a thicker slab (9 holes, in PBEsol); by 0.01 eV on average and 0.08 at most with a finer k-mesh (15 holes, in PBEsol); by 0.03 eV on average and 0.13 at most with a cutoff of 600 eV and exact projectors (9 holes, in r²SCAN). Between our thin slabs of one compound, the distance of the substrate's own lines from each other varies by up to about 0.4 eV (0.7 in SrTiO₃). No shift of a surface species from a free molecule was checked against measurements, and such a one also has the error of the face's vacuum level. The lines are for this coverage, and include the field of the species in the other cells. In three PBEsol tests outside metals, a quarter of the coverage moved a line by 0.14 to 0.37 eV, or 14 to 27% of the species' change to the vacuum level. A line also depends on its structure: bonds 0.02 Å shorter moved one molecule's Hf 4f by 0.22 eV.", "doubts_on_the_structure": ["Each line's atom is described by its bonds in the structure that was used."], "substrate": {"about": "Its own lines are of a hole on one atom near the clean slab's middle, which is only 6 Å under its outermost atoms, moved by their initial-state shifts to the mean of that element's atoms there.", "binding_energy_eV": {"Ta 4f7/2": {"r²SCAN": 31.09, "HSE06": 31.19, "PBEsol": 30.48}, "O 1s": {"r²SCAN": 535.23, "HSE06": 535.32, "PBEsol": 535.34}}, "standard_deviation_of_those_atoms'_levels_in_r²SCAN_eV": {"Ta": 0.24, "O": 0.39}, "electronic_permittivity_in_the_slab's_middle_in_r²SCAN": 4.7, "change_of_the_vacuum_level_from_the_clean_face's_in_r²SCAN_eV": 0.23}, "lines": [{"line": "Ta 4f7/2", "atom": "Ta1", "which_is": "Ta in C8H19N2Ta, bonded to 2 N, and to 2 O of the surface", "atoms_like_it_with_itself": 1, "bond_lengths_ang": {"N": [1.76, 1.94], "surface O": [1.93, 2.03]}, "height_over_the_clean_face's_outermost_heavy_atom_ang": -0.7, "binding_energy_eV": {"r²SCAN": 28.97, "HSE06": 28.88, "PBEsol": 28.56}, "shifts": [{"from": "the substrate's own line", "eV": {"r²SCAN": -2.11, "HSE06": -2.31, "PBEsol": -1.92}, "initial-state_part_in_r²SCAN_eV": -2.22, "final-state_part_in_r²SCAN_eV": 0.11}, {"from": "free Ta(NtBu)(NEt2)3's Ta bonded to 4 N", "eV": {"r²SCAN": 0.14, "HSE06": 0.16, "PBEsol": 0.11}, "initial-state_part_in_r²SCAN_eV": 0.85, "final-state_part_in_r²SCAN_eV": -0.71}], "in_r²SCAN": {"bader_charge_without_and_with_the_hole_e": [2.5, 2.34], "species'_gain_of_bader_electrons_with_the_hole": 0.39, "correction_for_the_hole's_images_already_included_eV": 2.72}}, {"line": "N 1s", "atom": "N2", "which_is": "N in C8H19N2Ta, bonded to 2 C and Ta", "atoms_like_it_with_itself": 1, "bond_lengths_ang": {"C": [1.46, 1.47], "Ta": [1.94]}, "height_over_the_clean_face's_outermost_heavy_atom_ang": 0.0, "binding_energy_eV": {"r²SCAN": 402.41, "HSE06": 402.47, "PBEsol": 402.59}, "shifts": [{"from": "free Ta(NtBu)(NEt2)3's N bonded to 2 C and Ta", "eV": {"r²SCAN": -0.41, "HSE06": -0.38, "PBEsol": -0.39}, "initial-state_part_in_r²SCAN_eV": 0.52, "final-state_part_in_r²SCAN_eV": -0.93}], "in_r²SCAN": {"bader_charge_without_and_with_the_hole_e": [-1.25, -1.17], "species'_gain_of_bader_electrons_with_the_hole": 0.21, "correction_for_the_hole's_images_already_included_eV": 2.71}}, {"line": "C 1s", "atom": "C3", "which_is": "C in C8H19N2Ta, bonded to 2 H, N and C", "atoms_like_it_with_itself": 1, "bond_lengths_ang": {"H": [1.09, 1.1], "N": [1.46], "C": [1.52]}, "height_over_the_clean_face's_outermost_heavy_atom_ang": 1.1, "binding_energy_eV": {"r²SCAN": 290.01, "HSE06": 290.05, "PBEsol": 290.02}, "shifts": [{"from": "free Ta(NtBu)(NEt2)3's C bonded to 2 H, N and C (the mean of 6 such atoms, at 290.82 eV in r²SCAN, which lie from 290.63 to 291.03)", "eV": {"r²SCAN": -0.81, "HSE06": -0.81, "PBEsol": -0.81}, "initial-state_part_in_r²SCAN_eV": -0.1, "final-state_part_in_r²SCAN_eV": -0.71}], "in_r²SCAN": {"bader_charge_without_and_with_the_hole_e": [0.39, -0.71], "species'_gain_of_bader_electrons_with_the_hole": 0.14, "correction_for_the_hole's_images_already_included_eV": 2.87}}, {"line": "C 1s", "atom": "C4", "which_is": "C in C8H19N2Ta, bonded to 2 H, N and C", "atoms_like_it_with_itself": 1, "bond_lengths_ang": {"H": [1.1, 1.1], "N": [1.47], "C": [1.52]}, "height_over_the_clean_face's_outermost_heavy_atom_ang": -1.2, "binding_energy_eV": {"r²SCAN": 290.04, "HSE06": 290.1, "PBEsol": 290.02}, "shifts": [{"from": "free Ta(NtBu)(NEt2)3's C bonded to 2 H, N and C (the mean of 6 such atoms, at 290.82 eV in r²SCAN, which lie from 290.63 to 291.03)", "eV": {"r²SCAN": -0.78, "HSE06": -0.77, "PBEsol": -0.81}, "initial-state_part_in_r²SCAN_eV": 0.33, "final-state_part_in_r²SCAN_eV": -1.11}], "in_r²SCAN": {"bader_charge_without_and_with_the_hole_e": [0.42, -0.75], "species'_gain_of_bader_electrons_with_the_hole": 0.13, "correction_for_the_hole's_images_already_included_eV": 2.63}}, {"line": "N 1s", "atom": "N5", "which_is": "N in C8H19N2Ta, bonded to C and Ta", "atoms_like_it_with_itself": 1, "bond_lengths_ang": {"C": [1.44], "Ta": [1.76]}, "height_over_the_clean_face's_outermost_heavy_atom_ang": 0.7, "binding_energy_eV": {"r²SCAN": 401.01, "HSE06": 401.09, "PBEsol": 401.22}, "shifts": [{"from": "free Ta(NtBu)(NEt2)3's N bonded to C and Ta", "eV": {"r²SCAN": -0.55, "HSE06": -0.52, "PBEsol": -0.57}, "initial-state_part_in_r²SCAN_eV": 0.28, "final-state_part_in_r²SCAN_eV": -0.83}], "in_r²SCAN": {"bader_charge_without_and_with_the_hole_e": [-1.25, -1.11], "species'_gain_of_bader_electrons_with_the_hole": 0.26, "correction_for_the_hole's_images_already_included_eV": 2.74}}, {"line": "C 1s", "atom": "C6", "which_is": "C in C8H19N2Ta, bonded to N and 3 C", "atoms_like_it_with_itself": 1, "bond_lengths_ang": {"N": [1.44], "C": [1.53, 1.53, 1.53]}, "height_over_the_clean_face's_outermost_heavy_atom_ang": 1.4, "binding_energy_eV": {"r²SCAN": 290.12, "HSE06": 290.21, "PBEsol": 290.24}, "shifts": [{"from": "free Ta(NtBu)(NEt2)3's C bonded to N and 3 C", "eV": {"r²SCAN": -0.69, "HSE06": -0.68, "PBEsol": -0.7}, "initial-state_part_in_r²SCAN_eV": 0.05, "final-state_part_in_r²SCAN_eV": -0.74}], "in_r²SCAN": {"bader_charge_without_and_with_the_hole_e": [0.5, -0.64], "species'_gain_of_bader_electrons_with_the_hole": 0.15, "correction_for_the_hole's_images_already_included_eV": 2.94}}, {"line": "C 1s", "atom": "C7", "which_is": "C in C8H19N2Ta, bonded to 3 H and C", "atoms_like_it_with_itself": 5, "bond_lengths_ang": {"H": [1.09, 1.09, 1.09], "C": [1.52]}, "height_over_the_clean_face's_outermost_heavy_atom_ang": 0.9, "binding_energy_eV": {"r²SCAN": 289.1, "HSE06": 289.11, "PBEsol": 289.11}, "shifts": [{"from": "free Ta(NtBu)(NEt2)3's C bonded to 3 H and C (the mean of 6 such atoms, at 290.05 eV in r²SCAN, which lie from 289.90 to 290.23)", "initial-state_part_in_r²SCAN_eV": -0.18, "final-state_part_in_r²SCAN_eV": -0.77}], "in_r²SCAN": {"bader_charge_without_and_with_the_hole_e": [0.05, -1.09], "species'_gain_of_bader_electrons_with_the_hole": 0.11, "range_of_the_like_atoms'_initial-state_shifts_from_this_one_eV": [-0.13, 0.16], "correction_for_the_hole's_images_already_included_eV": 2.86}}, {"line": "O 1s", "atom": "O8", "which_is": "surface O bonded to Ta, and to Ta of the species", "atoms_like_it_with_itself": 1, "bond_lengths_ang": {"Ta": [1.93], "species Ta": [1.93]}, "height_over_the_clean_face's_outermost_heavy_atom_ang": -2.1, "binding_energy_eV": {"r²SCAN": 534.44, "HSE06": 534.44, "PBEsol": 534.57}, "shifts": [{"from": "the substrate's own line", "eV": {"r²SCAN": -0.79, "HSE06": -0.87, "PBEsol": -0.78}, "initial-state_part_in_r²SCAN_eV": -0.66, "final-state_part_in_r²SCAN_eV": -0.13}], "in_r²SCAN": {"bader_charge_without_and_with_the_hole_e": [-1.16, -0.72], "correction_for_the_hole's_images_already_included_eV": 2.51}}, {"line": "O 1s", "atom": "O9", "which_is": "surface O bonded to Ta, and to Ta of the species", "atoms_like_it_with_itself": 1, "bond_lengths_ang": {"Ta": [1.86], "species Ta": [2.03]}, "height_over_the_clean_face's_outermost_heavy_atom_ang": -0.8, "binding_energy_eV": {"r²SCAN": 535.39, "HSE06": 535.44, "PBEsol": 535.45}, "shifts": [{"from": "the substrate's own line", "eV": {"r²SCAN": 0.16, "HSE06": 0.12, "PBEsol": 0.11}, "initial-state_part_in_r²SCAN_eV": 0.08, "final-state_part_in_r²SCAN_eV": 0.08}], "in_r²SCAN": {"bader_charge_without_and_with_the_hole_e": [-1.19, -0.71], "correction_for_the_hole's_images_already_included_eV": 2.56}}, {"line": "Ta 4f7/2", "atom": "Ta10", "which_is": "surface Ta bonded to 6 O", "atoms_like_it_with_itself": 1, "bond_lengths_ang": {"O": [1.86, 1.91, 1.92, 1.95, 2.12, 2.38]}, "height_over_the_clean_face's_outermost_heavy_atom_ang": -3.8, "binding_energy_eV": {"r²SCAN": 31.02, "HSE06": 31.11, "PBEsol": 30.41}, "shifts": [{"from": "the substrate's own line", "eV": {"r²SCAN": -0.06, "HSE06": -0.08, "PBEsol": -0.07}, "initial-state_part_in_r²SCAN_eV": -0.1, "final-state_part_in_r²SCAN_eV": 0.04}], "in_r²SCAN": {"bader_charge_without_and_with_the_hole_e": [2.92, 2.81], "correction_for_the_hole's_images_already_included_eV": 2.36}}, {"line": "O 1s", "atom": "O11", "which_is": "surface O bonded to H and 3 Ta", "atoms_like_it_with_itself": 1, "bond_lengths_ang": {"H": [0.97], "Ta": [2.24, 2.33, 2.38]}, "height_over_the_clean_face's_outermost_heavy_atom_ang": -2.6, "binding_energy_eV": {"r²SCAN": 536.63, "HSE06": 536.7, "PBEsol": 536.61}, "shifts": [{"from": "the substrate's own line", "eV": {"r²SCAN": 1.4, "HSE06": 1.39, "PBEsol": 1.27}, "initial-state_part_in_r²SCAN_eV": 0.55, "final-state_part_in_r²SCAN_eV": 0.85}], "in_r²SCAN": {"bader_charge_without_and_with_the_hole_e": [-1.29, -0.84], "correction_for_the_hole's_images_already_included_eV": 2.43}}], "agreement_of_the_functionals": {"shifts_whose_sign_they_agree_on": 11, "shifts_whose_sign_they_disagree_on": 0, "other_shifts_within_0.1_eV_of_zero_in_one_or_more": 1, "their_mean_span": "0.07 eV, or 10% of the shifts' mean size"}, "clean_face's_top_atoms'_binding_energies_in_r²SCAN_eV": ["O bonded to H and Ta, 1.2 Å deep: 535.55", "O bonded to H and Ta, 0.3 Å deep: 537.35", "Ta bonded to 5 O, 3.6 Å deep: 30.95", "O bonded to H and 2 Ta, 1.8 Å deep: 536.95", "O bonded to 2 Ta, 3.0 Å deep: 535.31", "Ta bonded to 6 O, 2.8 Å deep: 30.89", "O bonded to 3 Ta, 2.8 Å deep: 535.59"], "structure": {"about": "In Å, with z along the outward normal. The atoms with lines are numbered, and the rest of the species and the slab's nearest atoms follow.", "cell_ang": [[11.128, 0.0, 0.0], [-0.443, 11.412, 0.0], [0.0, 0.0, 26.0]], "atoms": ["Ta1 0.00 0.00 0.00", "N2 0.75 -1.68 0.63", "C3 1.51 -2.06 1.81", "C4 0.76 -2.63 -0.48", "N5 0.30 1.12 1.32", "C6 0.84 2.21 2.09", "C7 2.99 -2.28 1.53", "O8 1.25 0.48 -1.39", "O9 -2.01 -0.29 -0.14", "Ta10 7.56 5.69 -3.12", "O11 5.57 5.18 -1.93", "C 2.35 1.99 2.25", "C 0.16 2.26 3.47", "C 0.58 3.52 1.33", "H 2.54 1.09 2.83", "H 2.82 2.84 2.76", "H 2.80 1.86 1.27", "H 0.57 3.08 4.07", "H 0.33 1.32 4.00", "H -0.91 2.41 3.35", "H -0.50 3.66 1.19", "H 1.06 3.49 0.35", "H 0.97 4.37 1.89", "C 0.19 -4.00 -0.15", "H 3.42 -1.40 1.05", "H 3.16 -3.14 0.89", "H 3.52 -2.46 2.47", "H 1.37 -1.26 2.54", "H 1.07 -2.96 2.25", "H 1.79 -2.73 -0.87", "H 0.19 -2.21 -1.32", "H 0.82 -4.54 0.56", "H 0.12 -4.61 -1.06", "H -0.81 -3.90 0.27", "H 5.92 4.67 -1.19", "O 9.17 6.48 -3.63", "Ta -3.34 -0.75 -1.36", "O 6.44 7.23 -3.10", "O 7.09 4.89 -4.81", "Ta 1.20 1.30 -3.13", "O 8.15 4.02 -2.31", "O 7.68 6.45 -1.14", "H 3.96 3.39 0.29", "Ta 3.66 4.04 -2.20", "Ta 5.75 7.40 -1.28", "H 4.67 5.78 0.40", "O 0.23 -0.62 -3.50", "O 4.26 4.36 -4.01", "O -0.45 2.18 -2.33", "H 7.95 5.88 -0.41", "O 5.12 2.57 -1.98", "O 5.23 6.58 0.35", "O 3.73 4.17 -0.24", "O 2.48 2.62 -2.57", "O -3.25 1.15 -2.15", "O 0.72 7.75 -3.52", "O -2.29 -1.52 -2.66", "Ta 2.60 7.31 -3.19"]}, "run_times": ["the ground state of a slab in VASP, in PBEsol and then r²SCAN and then HSE06, with its answer to a field (130 atoms): 1,899 s on 16 vCPUs (AMD EPYC).", "a core hole of a slab in VASP, in PBEsol and then r²SCAN and then HSE06, 11 runs (130 atoms): 914 to 1,738 s each on 16 vCPUs (AMD EPYC, Intel Xeon)."]}